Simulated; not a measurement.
{"formula": "LaCuOS", "space_group": "P4/nmm", "property": "the gap in a hybrid made for molecules, with unscreened exchange at long range", "method": {"name": "a long-range corrected hybrid, starting from the crystal as relaxed in r²SCAN", "program": "dft", "settings": {"hybrid": "LC-wPBE"}, "run_in": "LC-ωPBE", "as_run": ["The DFT code calculated the crystal as relaxed in r²SCAN, with no atom moved, in LC-ωPBE, which has no exact exchange at short range and 100% at long range, on PBE."], "in_general": "CAM-B3LYP (Yanai et al., 2004) and LC-ωPBE (Vydrov and Scuseria, 2006) lack a crystal's screening. Spin–orbit coupling and zero-point motion are left out. Allowing for those, in our tests CAM-B3LYP's gaps were 1 to 3 eV too wide in semiconductors and main-group oxides, and LC-ωPBE's 4 to 5, reaching 5 and 7 with partly filled d shells. CAM-B3LYP was within about 1 eV in alkali halides and alkaline-earth fluorides. The DFT code gives the levels and the moments. Our own scripts find the band edges, taking levels between the k-mesh's points from a like hybrid of shorter range."}, "notes": ["The DFT code calculated the crystal as relaxed in r²SCAN, with no atom moved, in LC-ωPBE, which has no exact exchange at short range and 100% at long range, on PBE."], "structure": {"origin_choice": 2, "cell": {"a": 3.98, "c": 8.536}, "sites": [["La", "2c", 0.25, 0.25, 0.3515], ["Cu", "2a", 0.75, 0.25, 0], ["O", "2b", 0.75, 0.25, 0.5], ["S", "2c", 0.25, 0.25, 0.8419]], "relaxed_in": "r²SCAN", "starting_structure": "a measured one from the Crystallography Open Database"}, "values": {"band_gap_by_LC-ωPBE_in_eV": 7.65}, "notes_on_the_results": {"notes": ["Band gap (LC-ωPBE): 7.65 eV, indirect, from Γ to Z. The least direct gap is 7.71 eV, at Γ. r²SCAN's own gap is 1.93 eV, and direct."]}, "run_times": {"this_calculation": ["LC-ωPBE single point (8 atoms, 64 k-points): 29 s on 16 vCPUs (Intel Xeon)."]}}